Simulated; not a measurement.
{"formula": "NiS2", "space_group": "Pa-3", "property": "the gap and the moments in a hybrid functional", "method": {"name": "a hybrid functional, starting from the crystal as relaxed in r²SCAN", "program": "dft", "settings": {"hybrid": "r2SCAN0"}, "run_in": "r²SCAN0", "as_run": ["The DFT code calculated the crystal as relaxed in r²SCAN, with no atom moved and in its magnetic order, in r²SCAN0, which has 25% exact exchange at every range, with the rest of exchange and correlation from r²SCAN."], "in_general": "Bands and any moments are made self-consistent in the hybrid from the ground state's magnetic order, with atoms held and without spin–orbit coupling. The less a crystal screens, the more exact exchange it needs. In our tests against 125 nonmagnetic solids' measured gaps, HSE06 was mostly nearer where PBE0 gave under 5 eV, which averaged 0.5 too wide. PBE0 was nearer above. Beyond 6.5 eV both fell short. The DFT code gives the levels and the moments, and our own scripts find the band edges among them."}, "notes": ["The DFT code calculated the crystal as relaxed in r²SCAN, with no atom moved and in its magnetic order, in r²SCAN0, which has 25% exact exchange at every range, with the rest of exchange and correlation from r²SCAN."], "structure": {"cell": {"a": 5.695}, "sites": [["Ni", "4a", 0, 0, 0], ["S", "8c", 0.3953, 0.3953, 0.3953]], "relaxed_in": "r²SCAN", "starting_structure": "a measured one from the Crystallography Open Database"}, "values": {"band_gap_by_r²SCAN0_in_eV": 3.84}, "notes_on_the_results": {"notes": ["Band gap (r²SCAN0): 3.84 eV, indirect. The least direct gap is 4.03 eV. That is in the zone of the magnetic cell, which is twice as large as the crystal's primitive cell and folds its bands. r²SCAN's own gap is 0.55 eV, and its least direct gap is 0.82 eV.", "Moments in r²SCAN0: Ni 1.59 (1.30 before) μB, with a net moment of 0.00 μB per formula unit."]}, "run_times": {"this_calculation": ["r²SCAN0 single point (24 atoms, 3×3×3 k-mesh, spin-polarised): 6.9 min on 16 vCPUs (Intel Xeon).", "r²SCAN0 single point with band energies (24 atoms, 3×3×3 k-mesh, bands at 5 k-points, spin-polarised): 4.0 min on 16 vCPUs (AMD EPYC).", "Together these used 2.9 vCPU-hours."]}}